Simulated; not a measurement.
{"formula": "BaPtSn3", "space_group": "I4mm", "property": "optical response and colour of a metal", "method": {"name": "r²SCAN", "program": "dft", "known_error": "In our tests on 21 metals, its reflectance near 633 nm missed the measured one by 4 percentage points in the median, but by 19 to 28 in copper, TiN and AuAl₂, and in an earlier test by 38 in VN."}, "notes": ["The spectrum is that of independent particles, without local fields or spin–orbit coupling. The free electrons' damping isn't calculated, but taken as 0.1 eV. The transitions between bands are smeared by 0.1 eV, and their lifetimes, which would smooth peaks and dips, are left out.", "A reflectance is a flat surface's at normal incidence, and the colour is that of its mirror reflection in daylight. They and ε are means over polarisations. The film is free-standing and has that mean ε, and the sunlight is AM1.5G. The sphere is far smaller than the wavelength, and a value for a range is a mean over photon energy.", "The lowest plasmon is taken as the first energy at which ε₁ rises through zero with an ε₂ under 2, or under 5 if that zero is sharp. The strongest peak of energy loss can lie far higher. Over 8 eV ε₁ often grazes zero, so the plasmon can be many eV wide, and another zero could have counted. Its energy hasn't been tested against measurement."], "values": {"unscreened_plasma_energy_of_free_electrons_eV": 4.24, "least_unscreened_plasma_energy_over_polarisations_eV": 3.73, "polarisation_of_plasmon_and_onset": "across c", "lowest_plasmon_eV": 11.93, "interband_onset_eV": null, "reflectance_percent": {"450 nm": 54, "550 nm": 56, "633 nm": 55, "650 nm": 54}, "permittivity_at_633_nm": {"ε1": 1.8, "ε2": 23}, "interband_ε2": {"0.5 eV": 47, "0.75 eV": 32, "1 eV": 33, "1.25 eV": 18, "1.5 eV": 19, "2 eV": 22, "3 eV": 14, "5 eV": 6.6}, "colour_CIELAB": {"L*": 79, "a*": -1, "b*": 1, "C*": 1}, "sunlight_absorbed_by_an_opaque_piece_percent": 42, "daylight_through_a_10_nm_film_percent": 21, "width_of_hyperbolic_range_eV": 0.0, "absorption_of_a_small_sphere_in_water_um2_per_um3": {"400 to 700 nm": 15, "700 to 1350 nm": 5.5}, "mean_interband_ε2_from_800_to_2500_nm": 28}, "structure": {"cell": {"a": 4.929, "c": 11.177}, "sites": [["Ba", "2a", 0, 0, 0], ["Pt", "2a", 0, 0, 0.3472], ["Sn", "2a", 0, 0, 0.584], ["Sn", "4b", 0, 0.5, 0.2484]], "relaxed_in": "r²SCAN", "starting_structure": "a calculated one from the Materials Project"}, "ground_state": {"method": "r²SCAN", "program": "dft", "energy_above_hull_meV_per_atom": 0, "magnetic_order": "none"}, "notes_on_the_results": {"notes": ["The free electrons' plasma energy is 4.24 eV (4.5 across c and 3.7 along c). The plasmon is given for light polarised across c, where the crystal conducts best. That polarisation's ε₁ first rises through zero at 1.68 eV, but with an ε₂ of 18 that is too damped to count as a plasmon. The lowest zero that is sharp, or has little loss, is the plasmon at 11.93 eV.", "Up to 8 eV, the mean ε₂ of the transitions between bands has a local peak of 23 at 1.9 eV. For light polarised across c, the ε₂ of the transitions between bands is already over 1 at 0.3 eV, the lowest energy that is looked at, so no onset is given. A clear window, in which it stays under 1 just above the plasmon, is looked for only where the plasmon lies under 5 eV.", "At 633 nm, depending on the polarisation, it reflects 54% across c and 56% along c, a contrast of 2 points.", "The absorption of a small sphere of it in water has no strong, clear peak between 0.5 and 5 eV, but rises to 79 μm² per μm³ by 5 eV. The sphere's plasmon needs ε₁ near −3.5 and a small ε₂.", "From 0.76 eV to 1.67 eV, ε₁ is negative for one polarisation and positive for another, and that is the widest of several such stretches. But to count as hyperbolic it has to be larger in size than ε₂ in both, and no such range is 0.05 eV wide. Within that stretch it comes nearest at 1.13 eV, where ε is −22 + 27i across c and 12 + 14i along c."]}, "run_times": {"this_property": ["r²SCAN single point with independent-particle optics (5 atoms, 512 k-points, 48 empty bands): 11 min on 4 vCPUs (AMD EPYC)."]}}